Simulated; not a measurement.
{"formula": "Cu3Ti(PO4)4", "space_group": "Pm", "property": "effective masses", "method": {"name": "r²SCAN without spin–orbit coupling or phonons, as the bare bands' conductivity masses, averaged over each edge's carriers at 300 K", "program": "The DFT code and BoltzTraP2 26.3.1", "known_error": "We have no test on magnets, whose masses depend strongly on the functional."}, "notes": ["A carrier's mass is the harmonic mean over directions.", "The distance to the next band is the least at one k-point, among the states within 0.1 eV of the edge.", "The moments are held in their order, which a real crystal may have lost at 300 K. Another order, even of nearly the same energy, can halve or double a heavy mass.", "Values are capped at 50 mₑ. A heavier mass is only rough, and the interpolation's noise can make it far too light.", "The remaining notes are on the crystal's structure and ground state.", "r²SCAN can choose the wrong magnetic order, or give one to a crystal that really has none."], "caution": "Some of these results are doubtful; see the notes after them.", "values": {"electron_mass_mₑ": 1.2, "electron_masses_by_direction_mₑ": {"along b": 0.44, "along [101]": 4.2, "at 25° from a": 48}, "electron_density_of_states_mass_mₑ": 2.9, "effective_density_of_conduction_states_at_300_K_per_cm3": 1.2e+20, "distance_to_the_next_conduction_band_of_its_spin_eV": 0.08, "hole_mass_mₑ": 2.8, "hole_masses_by_direction_mₑ": {"along b": 1.0, "along c": 12, "along a": "over 50"}, "hole_density_of_states_mass_mₑ": 7.0, "effective_density_of_valence_states_at_300_K_per_cm3": 4.7e+20, "distance_to_the_next_valence_band_of_its_spin_eV": 0.11}, "structure": {"cell": {"a": 5.028, "b": 5.958, "c": 9.848, "beta": 91.3}, "sites": [["Cu", "1a", 0, 0, 0], ["Cu", "1a", 0.2621, 0, 0.4893], ["Cu", "1b", 0.5032, 0.5, 0.8809], ["Ti", "1b", 0.8541, 0.5, 0.4059], ["P", "1a", 0.436, 0, 0.8011], ["P", "1a", 0.8276, 0, 0.292], ["P", "1b", 0.3029, 0.5, 0.583], ["P", "1b", 0.9503, 0.5, 0.0775], ["O", "1a", 0.1285, 0, 0.3124], ["O", "1a", 0.1364, 0, 0.829], ["O", "1a", 0.4683, 0, 0.648], ["O", "1a", 0.7641, 0, 0.1388], ["O", "1b", 0.2683, 0.5, 0.7355], ["O", "1b", 0.5942, 0.5, 0.5475], ["O", "1b", 0.6481, 0.5, 0.0543], ["O", "1b", 1.0004, 0.5, 0.2338], ["O", "2c", 0.0916, 0.2991, 0.0141], ["O", "2c", 0.1385, 0.3088, 0.5122], ["O", "2c", 0.585, 0.1999, 0.8678], ["O", "2c", 0.6992, 0.2085, 0.36]], "relaxed_in": "r²SCAN", "starting_structure": "a calculated one from the Materials Project"}, "ground_state": {"method": "r²SCAN", "program": "dft", "energy_above_hull_meV_per_atom": 75, "magnetic_order": "antiferromagnetic"}, "notes_on_the_results": {"notes": ["Holes: 1.01 mₑ along b, 11.9 along c and 780 along a, with a harmonic mean of 2.79. Their density-of-states mass, with all bands and valleys, is 7.04 mₑ. At the edge's own wavevector, the next band of its spin lies 0.37 eV lower. Among the states within 0.1 eV of the edge, that vertical distance falls to about 0.11 eV.", "The gap of these bands, 0.29 eV, is well under HSE06's, 1.49, but HSE06 can overstate the gaps of such compounds, so either may be the nearer.", "The real crystal may be a metal, without these band edges.", "The magnetic cell is twice as large as the crystal's primitive cell. That folds the bands, so the next band can be the same one, brought from another wavevector.", "The remaining notes are on the crystal's structure and ground state.", "Without a U, the gap in r²SCAN of a compound with moments on an open d shell can be several times too narrow."]}, "run_times": {"this_property": ["r²SCAN single point with band energies, 9 runs (48 atoms, 64 k-points, spin-polarised): from 87 s (bands at 1 k-point) to 6.1 min (bands at 160 k-points) on 16 vCPUs (AMD EPYC), summing to 38 min.", "BoltzTraP2, band interpolation and Boltzmann transport (48 atoms, 14 bands, 486 irreducible k-points): 8 s on 4 vCPUs (AMD EPYC).", "Together these used 10 vCPU-hours."]}}